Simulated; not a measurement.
{"formula": "Ca2Cu5Al12", "space_group": "R-3m", "property": "plasma frequency and Fermi velocity", "method": {"name": "r²SCAN", "program": "The DFT code and BoltzTraP2 26.3.1", "known_error": "In our tests on 28 metals, its plasma frequencies missed the measured ones by 13% in the median and were mostly too high, most of all in the magnets Fe and FeSn, at 1.7 and 2.6 times the measured."}, "notes": ["BoltzTraP2 interpolated the bands from 1513 irreducible k-points. The sums over the Fermi surface are at 300 K, without spin–orbit coupling. The plasma frequency is Drude's, unscreened. All electrons are taken to have one mean free path λ, which isn't calculated. Correlations that make electrons heavier are left out."], "structure": {"cell": {"a": 8.983, "c": 13.242}, "sites": [["Ca", "6c", 0, 0, 0.3434], ["Cu", "6c", 0, 0, 0.0982], ["Cu", "9d", 0.5, 0, 0.5], ["Al", "18f", 0.2886, 0, 0], ["Al", "18h", 0.1605, 0.8395, 0.1807]], "relaxed_in": "r²SCAN", "starting_structure": "a calculated one from the Alexandria database"}, "values": {"plasma_frequency_eV": 4.26, "rms_fermi_velocity_1e5_m_per_s": 6.09, "resistivity_times_mean_free_path_1e-16_ohm_m2": 17.9, "lowest_plasma_frequency_eV": 3.51, "highest_plasma_frequency_eV": 5.47, "resistivity_times_mean_free_path_along_best_axis_1e-16_ohm_m2": 11.9, "resistivity_times_mean_free_path_along_worst_axis_1e-16_ohm_m2": 23.9}, "ground_state": {"method": "r²SCAN", "program": "dft", "energy_above_hull_meV_per_atom": 89, "magnetic_order": "none"}, "notes_on_the_results": {"notes": ["The plasma frequency is 3.51 eV in the ab plane and 5.47 along c, with a root mean square of 4.26. On their own k-mesh, these sums have 0.30 states per eV and atom at the Fermi level.", "The resistivity times λ is 23.9 × 10⁻¹⁶ Ω m² in the ab plane and 11.9 along c, with a harmonic mean of 17.9."]}, "run_times": {"this_property": ["r²SCAN single point with band energies, 10 runs (19 atoms, 175 k-points): from 9 s (bands at 98 k-points) to 41 s (bands at 552 k-points) on 16 vCPUs, summing to 3.9 min.", "BoltzTraP2, band interpolation and Boltzmann transport, 5 runs (19 atoms): from 5 s (8 bands, 35 irreducible k-points) to 19 s (10 bands, 1,513 irreducible k-points) on 4 vCPUs (AMD EPYC), summing to 44 s.", "Together these used 66 vCPU-minutes."]}}